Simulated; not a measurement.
{"material": "amorphous B₀.₆Y₀.₄O₀.₉₁N₀.₃₉ on 4H-SiC", "family": "amorphous insulators on GaN and silicon carbide", "design": {"channel": "4H-SiC", "host": "B", "guest": "Y", "share": 0.4, "nitrogen": 0.3}, "what": "one cell of amorphous B₀.₆Y₀.₄O₀.₉₁N₀.₃₉", "formula": "Y21B31N20O48", "method": "Quenched from the melt with the learned potential PET-MAD, which also gave the vibrations, and relaxed with its cell in r²SCAN (our DFT code). The gap with vibrations is from one snapshot, so its difference from the gap at rest is noisy. A gap is at Γ. It passes over one filled level for every 20 anions, and up to as many empty ones that are spread over fewer than ten atoms. The optical permittivity is from r²SCAN in VASP.", "check_against_measurements": {"summary": "Barriers for holes were compared with 18 photoemission values from three groups, mostly of simple oxides on GaN. A change of insulator within one group's values was 0.63 eV off, against 1.03 eV for predicting no change, but among the metal oxides alone it was hardly better than predicting no change. Barriers for electrons failed the same check (1.6 eV off, no better than no change), and oxynitrides, the interface's own dipole and the other properties are unchecked.", "properties": {"barrier for holes": {"bar": "missed, with an error in a change of 0.63 eV, where 0.5 was allowed and predicting no change gives 1.03", "least_change_taken_as_resolved": "0.65 eV"}}, "failed": {"barrier for electrons": "an error in a change of 1.63 eV, against a bar of 0.50 and 1.60 for predicting no change"}}, "known_limit": "Against 12 measured cases on GaN and SiC, ten of this method's conduction edges were within about 0.8 eV, as often high as low. MgO's was about 3 eV too low, and that of an oxide of Al and Ti 1.5 eV too high. So a change in the barrier for electrons between insulators was no better than predicting none.", "caveats": ["By our own rule, a cell is partly crystallised if its cations' strongest Bragg peak is over half a perfect crystal's. Glassy ones have 0.15 to 0.4 of it, and some lie between.", "The hybrid's gaps of these glasses can miss those of real films by about 2 eV either way. Silica's is 9.9 eV against a measured 8.9 (Afanas'ev and Stesmans, 2000), and MgO's barriers on GaN are 2.3 eV for holes and 0.1 for electrons, against a measured 1.2 and 2.8 (Supardan and colleagues, 2019)."], "quench_ps": 14.1, "partly_crystallised": false, "density_g_cm3": 3.672, "optical_permittivity_zz": 3.389, "gap_ev": {"r2scan": 3.814, "hse06": 4.745, "dielectric_dependent_pbe0": 5.871, "dielectric_dependent_pbe0_with_vibrations": 5.812}, "cations": {"B": {"anions_around": 2.871, "median_bond_angstrom": 1.403}, "Y": {"anions_around": 7.095, "median_bond_angstrom": 2.353}}, "largest_force_left_ev_angstrom": 0.04, "structure_from_learned_potential": {"lattice_angstrom": [[11.404, 0.0, 0.0], [0.0, 11.404, 0.0], [0.0, 0.0, 11.404]], "sites_fractional": [["O", 0.9363, 0.2022, 0.6551], ["N", 0.675, 0.6539, 0.5425], ["Y", 0.2506, 0.4197, 0.6288], ["N", 0.7849, 0.0383, 0.032], ["O", 0.543, 0.1744, 0.4377], ["B", 0.4972, 0.4615, 0.7151], ["B", 0.979, 0.1576, 0.7708], ["O", 0.7955, 0.4738, 0.6576], ["O", 0.4594, 0.8797, 0.0084], ["Y", 0.2835, 0.3354, 0.3307], ["O", 0.4626, 0.7191, 0.5447], ["O", 0.7067, 0.0578, 0.3274], ["B", 0.6662, 0.5325, 0.0829], ["O", 0.004, 0.1498, 0.4651], ["B", 0.6961, 0.7005, 0.6588], ["O", 0.8025, 0.2101, 0.1551], ["B", 0.6193, 0.292, 0.8106], ["O", 0.4777, 0.1647, 0.6354], ["O", 0.1141, 0.8339, 0.5223], ["B", 0.3449, 0.894, 0.0382], ["B", 0.5434, 0.475, 0.3005], ["Y", 0.4846, 0.3798, 0.9982], ["B", 0.5816, 0.7277, 0.497], ["B", 0.4799, 0.1175, 0.5225], ["B", 0.9898, 0.2383, 0.5439], ["N", 0.6531, 0.4171, 0.0934], ["N", 0.6974, 0.8332, 0.6663], ["N", 0.0026, 0.3595, 0.53], ["B", 0.3299, 0.6185, 0.9136], ["O", 0.9631, 0.0815, 0.1587], ["Y", 0.9807, 0.8867, 0.1833], ["O", 0.8856, 0.8433, 0.0209], ["O", 0.5879, 0.8085, 0.4093], ["Y", 0.6484, 0.2613, 0.2835], ["O", 0.4479, 0.0046, 0.5052], ["B", 0.5008, 0.0894, 0.7277], ["Y", 0.0241, 0.9876, 0.58], ["N", 0.0402, 0.3135, 0.053], ["N", 0.2102, 0.6036, 0.9267], ["O", 0.8886, 0.4089, 0.2542], ["B", 0.1184, 0.5908, 0.8387], ["B", 0.7648, 0.5279, 0.7603], ["B", 0.3909, 0.8039, 0.7722], ["B", 0.1158, 0.3453, 0.146], ["O", 0.2778, 0.2495, 0.4997], ["Y", 0.9582, 0.3945, 0.7307], ["O", 0.5097, 0.837, 0.7616], ["O", 0.3016, 0.8651, 0.7316], ["O", 0.3884, 0.6974, 0.8323], ["O", 0.601, 0.019, 0.7066], ["B", 0.6028, 0.8973, 0.708], ["O", 0.3329, 0.8853, 0.3247], ["Y", 0.5881, 0.047, 0.9825], ["B", 0.0582, 0.2449, 0.9492], ["Y", 0.2114, 0.6213, 0.13], ["O", 0.0319, 0.0527, 0.7692], ["N", 0.5382, 0.3935, 0.8006], ["O", 0.5333, 0.1367, 0.157], ["O", 0.897, 0.5288, 0.0832], ["N", 0.5197, 0.5987, 0.2785], ["B", 0.4175, 0.1742, 0.158], ["B", 0.2408, 0.5798, 0.4373], ["O", 0.6371, 0.9074, 0.2021], ["Y", 0.296, 0.8753, 0.5264], ["O", 0.6468, 0.4468, 0.3515], ["O", 0.4427, 0.0832, 0.828], ["O", 0.0206, 0.6675, 0.8415], ["N", 0.1176, 0.5105, 0.7406], ["O", 0.8236, 0.8834, 0.287], ["O", 0.1246, 0.2613, 0.2424], ["Y", 0.937, 0.2327, 0.3039], ["O", 0.6142, 0.2394, 0.9217], ["N", 0.0592, 0.708, 0.22], ["N", 0.1715, 0.4725, 0.4395], ["B", 0.7934, 0.919, 0.9949], ["B", 0.054, 0.4653, 0.4838], ["O", 0.1572, 0.1767, 0.9364], ["O", 0.3473, 0.1352, 0.2477], ["B", 0.4081, 0.6171, 0.3042], ["O", 0.1623, 0.9504, 0.2195], ["O", 0.2987, 0.8176, 0.1295], ["N", 0.7136, 0.6414, 0.7725], ["O", 0.9115, 0.8203, 0.6448], ["Y", 0.5653, 0.7265, 0.9285], ["B", 0.2614, 0.8843, 0.2314], ["B", 0.8105, 0.8835, 0.6323], ["O", 0.3683, 0.2398, 0.0718], ["Y", 0.8404, 0.3491, 0.0142], ["B", 0.9641, 0.6623, 0.2641], ["B", 0.8803, 0.5144, 0.2013], ["B", 0.3919, 0.6241, 0.5789], ["N", 0.8567, 0.6148, 0.2836], ["O", 0.9847, 0.5659, 0.4981], ["N", 0.4336, 0.5199, 0.6386], ["Y", 0.7978, 0.4899, 0.465], ["B", 0.8504, 0.1051, 0.1111], ["O", 0.7827, 0.2737, 0.4287], ["N", 0.217, 0.0524, 0.5924], ["B", 0.2394, 0.1749, 0.5905], ["N", 0.2686, 0.6333, 0.5494], ["N", 0.6804, 0.6478, 0.0661], ["O", 0.2235, 0.2375, 0.6982], ["Y", 0.6833, 0.7243, 0.2604], ["O", 0.1913, 0.4352, 0.1625], ["B", 0.728, 0.9557, 0.2711], ["Y", 0.7211, 0.1579, 0.5684], ["O", 0.82, 0.4775, 0.8603], ["O", 0.2746, 0.9803, 0.9971], ["Y", 0.0576, 0.6883, 0.6284], ["Y", 0.503, 0.9912, 0.3214], ["O", 0.8193, 0.9958, 0.5891], ["O", 0.4145, 0.5724, 0.9895], ["Y", 0.186, 0.1164, 0.1148], ["Y", 0.2387, 0.0626, 0.7974], ["Y", 0.8553, 0.6663, 0.9379], ["O", 0.6963, 0.8757, 0.9353], ["O", 0.6912, 0.2542, 0.7261], ["O", 0.4682, 0.3825, 0.2731], ["N", 0.9644, 0.2419, 0.8626], ["N", 0.2954, 0.6101, 0.3251]]}, "structure_after_r2scan": {"lattice_angstrom": [[11.572, 0.164, 0.229], [0.164, 11.474, 0.037], [0.229, 0.037, 11.075]], "sites_fractional": [["O", 0.9523, 0.1974, 0.6577], ["N", 0.665, 0.6552, 0.5385], ["Y", 0.2567, 0.4176, 0.6314], ["N", 0.7894, 0.0367, 0.0297], ["O", 0.5313, 0.1847, 0.4303], ["B", 0.5021, 0.4615, 0.7133], ["B", 0.9858, 0.1571, 0.7789], ["O", 0.7906, 0.4689, 0.6552], ["O", 0.465, 0.8844, 0.0197], ["Y", 0.2869, 0.3408, 0.3221], ["O", 0.4536, 0.7201, 0.5521], ["O", 0.6982, 0.0556, 0.3409], ["B", 0.669, 0.5359, 0.0814], ["O", 0.9909, 0.1366, 0.4568], ["B", 0.6928, 0.7016, 0.6546], ["O", 0.8048, 0.2096, 0.1518], ["B", 0.6204, 0.2897, 0.8056], ["O", 0.4685, 0.1693, 0.6373], ["O", 0.1199, 0.8338, 0.534], ["B", 0.3486, 0.894, 0.041], ["B", 0.5428, 0.481, 0.2979], ["Y", 0.4898, 0.3837, 0.0068], ["B", 0.5703, 0.7298, 0.4994], ["B", 0.4711, 0.1269, 0.5193], ["B", 0.9899, 0.2276, 0.5355], ["N", 0.659, 0.4212, 0.0898], ["N", 0.6972, 0.8338, 0.6599], ["N", 0.9979, 0.3468, 0.5086], ["B", 0.3353, 0.6188, 0.9101], ["O", 0.9648, 0.0796, 0.1535], ["Y", 0.9798, 0.8862, 0.1876], ["O", 0.8888, 0.841, 0.0249], ["O", 0.575, 0.8149, 0.4129], ["Y", 0.6456, 0.2646, 0.2781], ["O", 0.4418, 0.0143, 0.5032], ["B", 0.497, 0.0921, 0.7281], ["Y", 0.0237, 0.9869, 0.5906], ["N", 0.0402, 0.3184, 0.0607], ["N", 0.2187, 0.5961, 0.9145], ["O", 0.8773, 0.4128, 0.2444], ["B", 0.1226, 0.5853, 0.8355], ["B", 0.7648, 0.5285, 0.7595], ["B", 0.3967, 0.8093, 0.7735], ["B", 0.1182, 0.3469, 0.149], ["O", 0.2786, 0.2498, 0.4952], ["Y", 0.9576, 0.3915, 0.7203], ["O", 0.5127, 0.8427, 0.7641], ["O", 0.308, 0.8722, 0.7357], ["O", 0.3954, 0.7033, 0.8349], ["O", 0.5978, 0.0216, 0.6992], ["B", 0.603, 0.9004, 0.7034], ["O", 0.3344, 0.8803, 0.3227], ["Y", 0.5958, 0.0473, 0.9781], ["B", 0.0586, 0.2475, 0.9562], ["Y", 0.2085, 0.6202, 0.1258], ["O", 0.0341, 0.0496, 0.7838], ["N", 0.5469, 0.3972, 0.8011], ["O", 0.5329, 0.1393, 0.1526], ["O", 0.9052, 0.5406, 0.0781], ["N", 0.5187, 0.6054, 0.2821], ["B", 0.4157, 0.1714, 0.157], ["B", 0.239, 0.5739, 0.4363], ["O", 0.6459, 0.909, 0.2049], ["Y", 0.2959, 0.8825, 0.5281], ["O", 0.6411, 0.4479, 0.3518], ["O", 0.442, 0.0835, 0.8343], ["O", 0.0303, 0.6699, 0.841], ["N", 0.1118, 0.5013, 0.7405], ["O", 0.8234, 0.8847, 0.2985], ["O", 0.1298, 0.2633, 0.2467], ["Y", 0.9376, 0.2382, 0.2976], ["O", 0.6114, 0.2362, 0.9192], ["N", 0.0593, 0.7085, 0.2299], ["N", 0.1701, 0.4698, 0.4403], ["B", 0.7984, 0.9175, 0.9958], ["B", 0.052, 0.4564, 0.4801], ["O", 0.1556, 0.175, 0.9445], ["O", 0.347, 0.1174, 0.2428], ["B", 0.4057, 0.6187, 0.3012], ["O", 0.1595, 0.943, 0.2273], ["O", 0.2958, 0.8119, 0.1261], ["N", 0.7132, 0.6429, 0.7708], ["O", 0.9091, 0.8146, 0.6505], ["Y", 0.5689, 0.7294, 0.9327], ["B", 0.2595, 0.8775, 0.2335], ["B", 0.8109, 0.8808, 0.6341], ["O", 0.3656, 0.2513, 0.0841], ["Y", 0.8491, 0.3592, 0.0186], ["B", 0.9638, 0.6633, 0.2729], ["B", 0.881, 0.5222, 0.1979], ["B", 0.3893, 0.6208, 0.5802], ["N", 0.8577, 0.6163, 0.2883], ["O", 0.9797, 0.5544, 0.5042], ["N", 0.4347, 0.5166, 0.6372], ["Y", 0.7926, 0.4834, 0.4598], ["B", 0.8536, 0.1042, 0.1057], ["O", 0.7771, 0.2722, 0.4206], ["N", 0.2103, 0.0564, 0.5888], ["B", 0.2355, 0.1766, 0.5884], ["N", 0.2696, 0.622, 0.5499], ["N", 0.6839, 0.6507, 0.0693], ["O", 0.2204, 0.2369, 0.7006], ["Y", 0.6839, 0.726, 0.2692], ["O", 0.1892, 0.4371, 0.1608], ["B", 0.7278, 0.9557, 0.2807], ["Y", 0.7149, 0.1449, 0.5529], ["O", 0.8261, 0.4824, 0.8585], ["O", 0.2787, 0.9801, 0.9992], ["Y", 0.0552, 0.6826, 0.6259], ["Y", 0.4987, 0.9912, 0.3155], ["O", 0.8233, 0.9942, 0.5965], ["O", 0.4128, 0.5748, 0.9946], ["Y", 0.1847, 0.1102, 0.1245], ["Y", 0.2395, 0.0639, 0.801], ["Y", 0.8575, 0.6736, 0.9305], ["O", 0.7055, 0.873, 0.9354], ["O", 0.6873, 0.2468, 0.7139], ["O", 0.471, 0.3921, 0.2617], ["N", 0.9681, 0.246, 0.8684], ["N", 0.2936, 0.6031, 0.3179]]}, "run_times": ["r²SCAN and HSE06 on the channel's crystal in our DFT code (8 atoms): 8 s on 16 vCPUs (Intel Xeon).", "melt, quench and vibrations of the glass with PET-MAD, 6 runs (120 atoms): 2,911 to 3,081 s each on 4 vCPUs (AMD EPYC).", "r²SCAN relaxation of the glass in our DFT code, 6 runs (120 atoms): 282 to 682 s each on 16 vCPUs (Intel Xeon).", "levels of the glass in our DFT code, once with HSE06 and twice with dielectric-dependent PBE0, 6 runs (120 atoms): 299 to 639 s each on 16 vCPUs (Intel Xeon).", "melt and quench of the insulator on the channel with PET-MAD, 10 runs (294 atoms): 833 to 1,771 s each on 16 vCPUs (AMD EPYC, Intel Xeon).", "r²SCAN relaxation of the stack in our DFT code, 10 runs (390 atoms): 203 to 531 s each on 16 vCPUs (Intel Xeon)."]}